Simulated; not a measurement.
{"formula": "YAl2Ge", "space_group": "P4/mmm", "property": "optical response and colour of a metal", "method": {"name": "r²SCAN", "program": "dft", "known_error": "In our tests on 21 metals, its reflectance near 633 nm missed the measured one by 4 percentage points in the median, but by 19 to 28 in copper, TiN and AuAl₂, and in an earlier test by 38 in VN."}, "notes": ["The spectrum is that of independent particles, without local fields or spin–orbit coupling. The free electrons' damping isn't calculated, but taken as 0.1 eV. The transitions between bands are smeared by 0.1 eV, and their lifetimes, which would smooth peaks and dips, are left out.", "A reflectance is a flat surface's at normal incidence, and the colour is that of its mirror reflection in daylight. They and ε are means over polarisations. The film is free-standing and has that mean ε, and the sunlight is AM1.5G. The sphere is far smaller than the wavelength, and a value for a range is a mean over photon energy.", "The lowest plasmon is taken as the first energy at which ε₁ rises through zero with an ε₂ under 2, or under 5 if that zero is sharp. The strongest peak of energy loss can lie far higher. Over 8 eV ε₁ often grazes zero, so the plasmon can be many eV wide, and another zero could have counted. Its energy hasn't been tested against measurement."], "structure": {"cell": {"a": 4.156, "c": 4.495}, "sites": [["Y", "1a", 0, 0, 0], ["Al", "2e", 0, 0.5, 0.5], ["Ge", "1c", 0.5, 0.5, 0]], "relaxed_in": "r²SCAN", "starting_structure": "a calculated one from the Alexandria database"}, "values": {"unscreened_plasma_energy_of_free_electrons_eV": 6.61, "least_unscreened_plasma_energy_over_polarisations_eV": 6.44, "polarisation_of_plasmon_and_onset": "none, as they are those of the mean ε", "lowest_plasmon_eV": 15.43, "interband_onset_eV": null, "reflectance_percent": {"450 nm": 67, "550 nm": 65, "633 nm": 65, "650 nm": 66}, "permittivity_at_633_nm": {"ε1": -10, "ε2": 24}, "interband_ε2": {"0.5 eV": 99, "0.75 eV": 82, "1 eV": 42, "1.25 eV": 28, "1.5 eV": 26, "2 eV": 23, "3 eV": 15, "5 eV": 6.8}, "plasmonic_quality_−ε1/ε2_at_633_nm": 0.42, "colour_CIELAB": {"L*": 85, "a*": 0, "b*": -1, "C*": 1}, "sunlight_absorbed_by_an_opaque_piece_percent": 28, "daylight_through_a_10_nm_film_percent": 16, "width_of_hyperbolic_range_eV": 0.0, "absorption_of_a_small_sphere_in_water_um2_per_um3": {"400 to 700 nm": 11, "700 to 1350 nm": 3.7}, "mean_interband_ε2_from_800_to_2500_nm": 52}, "ground_state": {"method": "r²SCAN", "program": "dft", "energy_above_hull_meV_per_atom": 133, "magnetic_order": "none"}, "notes_on_the_results": {"notes": ["The free electrons' plasma energy is 6.61 eV (6.4 across c and 6.9 along c). With the transitions between bands, the lowest plasmon lies at 15.43 eV, where the mean ε₁ rises through zero and ε₂, with the free electrons' part, is 0.13.", "Up to 8 eV, the mean ε₂ of the transitions between bands has a local peak of 100 at 0.5 eV. It is already over 1 at 0.3 eV, the lowest energy that is looked at, so no onset is given. A clear window, in which it stays under 1 just above the plasmon, is looked for only where the plasmon lies under 5 eV.", "At 633 nm, by axis, ε is −4.6 + 24i across c and −21 + 24i along c. Depending on the polarisation, it reflects 60% across c and 75% along c, a contrast of 15 points.", "The absorption of a small sphere of it in water has no strong, clear peak between 0.5 and 5 eV, but rises to 76 μm² per μm³ by 5 eV. The sphere's plasmon needs ε₁ near −3.5 and a small ε₂."]}, "run_times": {"this_property": ["r²SCAN single point with independent-particle optics (4 atoms, 768 k-points, 384-point k-mesh for the optics, 46 bands, k·p interpolation between the k-points): 33 s on 4 vCPUs (Intel Xeon)."]}}